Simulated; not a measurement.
{"property": "core-level binding energies and their shifts (XPS)", "surface": "bare Ni(100)", "species": "The face's own top atoms, with nothing added.", "structure_from": "r²SCAN+rVV10 in our DFT code relaxed it.", "slab": "The slab was cut from the bulk crystal, with 4 atomic layers. The lowest 2 are held at the bulk's places. Here its cell has 64 Ni in all, on 0.96 nm².", "definition": "A binding energy is the energy that takes one electron out of that atom's core shell, with the other electrons relaxed and the nuclei held, as in the main line of an X-ray photoelectron spectrum (XPS). It counts from the Fermi level. For a shift from a gas, the clean face's work function is added. A shift is this line less the other, so that a positive one is a higher binding energy. Its initial-state part is the change in the depth of the shell's Kohn–Sham level without a hole, and its final-state part is the rest, which is negative where the hole is better screened. Satellites, multiplets and vibrations are left out.", "method": "Plane-wave PAW DFT in VASP 6.6.1, in r²SCAN, RPBE and PBEsol, all on that one structure, with a cutoff of 450 eV, real-space projectors, Gaussian smearing of 0.15 eV, a Γ-centred 3×3 mesh, and the Coulomb kernel cut off across the vacuum. The PAW file is Ni. Each energy is the difference of two self-consistent total energies, with and without the hole (ΔSCF). The hole is spherical and has no spin, and the rest of the core is frozen. The runs are spin-polarised, with a free moment. The electron goes to the Fermi level. Our own classical correction, for a charge and its mirror image with the calculated dipole, takes out the repulsion of the hole's periodic images. Charges are Bader's, from critic2, and count the hole's own. They're only a rough guide to a shift, since a hole makes its atom's basin swell, and the border between two atoms of one element moves easily. A bond here is a distance within about 0.4 Å of the sum of two covalent radii.", "scale": "The calculation gives only differences, so each functional is made to match one measured line of each element, which no shift depends on: Ni 2p3/2 at 852.8 eV from the Fermi level in NiAl (as given by Hsu et al., 1988).", "known_errors": "Our lab check was on faces of metals, clean and with atoms or small molecules. r²SCAN missed 19 measured shifts of the substrate's own top atoms by 0.07 eV on average, or 20% of their mean size (RPBE by 0.06 eV and PBEsol by 0.06 eV), and by 0.1 at most, and had the right sign in 15 of the 15 of 0.2 eV or more. It missed 34 binding energies by 0.20 eV on average, or 0.05% (RPBE by 0.26 eV and PBEsol by 0.27 eV), and by 0.7 at most. In a change of those from one species or surface to another it missed by 0.29 eV, or 23% of the changes' mean size. That met our own marks. The scale of Ni is set in a metallic crystal, and carries over to other materials less well. On such scales r²SCAN's binding energies of gases were off from measurements by -0.1 to +0.1 eV for Sn, -1.2 to -0.3 eV for Ti, -1.1 to -0.3 eV for Cr, +0.3 to +0.4 eV for Fe and +0.2 to +0.9 eV for Co (at most 0.3%), and no other element was tested. A distance between such a line and another element's has that error too, and shifts between like compounds should be surer. On the molecules by which we chose the PAW files, r²SCAN's shifts differed on average from those of all-electron PySCF, whose whole core relaxes, by 0.08 eV for Ni (8%; 3 molecules; 0.23 eV in the final-state part alone). In tests on Al, Cu or Ru, a line moved by 0.02 eV on average and 0.07 at most with the holes twice as far apart, at the same coverage (6 holes, in PBEsol); by 0.01 eV on average and 0.02 at most with a finer k-mesh (6 holes, in PBEsol); by 0.04 eV on average and 0.14 at most with a cutoff of 600 eV and exact projectors (6 holes, in r²SCAN). At the top of a tall species the holes' distance moved one by 0.11 eV. No thicker slab of a metal was tested. A line also depends on its structure: bonds 0.02 Å shorter moved one molecule's Hf 4f by 0.22 eV.", "substrate": {"about": "Its own lines are of a hole in a supercell of 27 atoms of the bulk crystal, at the slab's calculated lattice. The scales' crystals have lattices of their own, so even a pure metal's line can differ a little from the one that sets its scale.", "binding_energy_eV": {"Ni 2p3/2": {"r²SCAN": 852.14, "RPBE": 852.08, "PBEsol": 852.1}}, "clean_face's_work_function_eV": {"r²SCAN": 4.95, "RPBE": 4.74, "PBEsol": 5.01}}, "lines": [{"line": "Ni 2p3/2", "atom": "Ni1", "which_is": "Ni bonded to 8 Ni", "atoms_like_it_with_itself": 16, "bond_lengths_ang": {"Ni": "2.41 to 2.45"}, "height_over_the_clean_face's_outermost_heavy_atom_ang": 0.0, "doubt": "The atom has a moment, so its measured line is split by the hole's spin, and this is only about the mean of those parts.", "binding_energy_eV": {"r²SCAN": 851.55, "RPBE": 851.51, "PBEsol": 851.53}, "shifts": [{"from": "the substrate's own line", "eV": {"r²SCAN": -0.6, "RPBE": -0.57, "PBEsol": -0.58}, "initial-state_part_in_r²SCAN_eV": -0.56, "final-state_part_in_r²SCAN_eV": -0.04}], "in_r²SCAN": {"bader_charge_without_and_with_the_hole_e": [-0.01, 0.13], "moment_without_and_with_the_hole_muB": [0.81, -0.02], "correction_for_the_hole's_images_already_included_eV": 0.0}}, {"line": "Ni 2p3/2", "atom": "Ni2", "which_is": "Ni bonded to 12 Ni", "atoms_like_it_with_itself": 16, "bond_lengths_ang": {"Ni": "2.41 to 2.47"}, "height_over_the_clean_face's_outermost_heavy_atom_ang": -1.7, "doubt": "The atom has a moment, so its measured line is split by the hole's spin, and this is only about the mean of those parts.", "binding_energy_eV": {"r²SCAN": 852.12, "RPBE": 852.1, "PBEsol": 852.14}, "shifts": [{"from": "the substrate's own line", "eV": {"r²SCAN": -0.02, "RPBE": 0.03, "PBEsol": 0.03}, "initial-state_part_in_r²SCAN_eV": 0.0, "final-state_part_in_r²SCAN_eV": -0.02}], "in_r²SCAN": {"bader_charge_without_and_with_the_hole_e": [0.01, 0.17], "moment_without_and_with_the_hole_muB": [0.75, -0.04], "correction_for_the_hole's_images_already_included_eV": 0.0}}], "agreement_of_the_functionals": {"shifts_whose_sign_they_agree_on": 1, "shifts_whose_sign_they_disagree_on": 0, "other_shifts_within_0.1_eV_of_zero_in_one_or_more": 1, "their_mean_span": "0.04 eV, or 13% of the shifts' mean size"}, "structure": {"about": "In Å, with z along the outward normal. The atoms with lines are numbered, and the slab's nearest atoms follow.", "cell_ang": [[9.801, 0.0, 0.0], [0.0, 9.801, 0.0], [0.0, 0.0, 16.0]], "atoms": ["Ni1 0.00 0.00 0.00", "Ni2 -1.23 -1.22 -1.67", "Ni -1.23 1.23 -1.67", "Ni 1.23 -1.22 -1.67", "Ni 1.23 1.23 -1.67", "Ni -2.45 0.00 0.00", "Ni -2.45 -2.45 0.00", "Ni 0.00 -2.45 0.00", "Ni -3.68 -1.22 -1.67", "Ni -1.23 -3.67 -1.67", "Ni 0.00 2.45 0.00", "Ni 2.45 0.00 0.00", "Ni -2.45 -2.45 -3.44", "Ni -2.45 0.00 -3.44", "Ni 0.00 -2.45 -3.44", "Ni 0.00 0.00 -3.44", "Ni -3.68 -3.67 -1.67", "Ni -2.45 2.45 0.00", "Ni 2.45 -2.45 0.00", "Ni -3.68 1.23 -1.67", "Ni 1.23 -3.67 -1.67", "Ni 2.45 2.45 0.00", "Ni -1.23 -1.22 -5.17"]}, "run_times": ["the ground state of a slab in VASP, in PBEsol and then RPBE and then r²SCAN (64 atoms): 13,952 s on 16 vCPUs (AMD EPYC).", "a core hole of a slab in VASP, in PBEsol and then RPBE and then r²SCAN, 2 runs (64 atoms): 3,689 to 6,020 s each on 16 vCPUs (AMD EPYC, Intel Xeon).", "the ground state of a crystal in VASP, in PBEsol and then RPBE and then r²SCAN (27 atoms): 3,380 s on 16 vCPUs (AMD EPYC).", "a core hole of a crystal in VASP, in PBEsol and then RPBE and then r²SCAN (27 atoms): 4,279 s on 16 vCPUs (AMD EPYC)."]}